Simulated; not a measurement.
{"formula": "Ti5Co6Ni", "space_group": "Immm", "property": "plasma frequency and Fermi velocity", "method": {"name": "r²SCAN", "program": "The DFT code and BoltzTraP2 26.3.1", "known_error": "In our tests on 28 metals, its plasma frequencies missed the measured ones by 13% in the median and were mostly too high, most of all in the magnets Fe and FeSn, at 1.7 and 2.6 times the measured."}, "notes": ["BoltzTraP2 interpolated the bands from 578 irreducible k-points. The sums over the Fermi surface are at 300 K, without spin–orbit coupling. The plasma frequency is Drude's, unscreened. All electrons are taken to have one mean free path λ, which isn't calculated. Correlations that make electrons heavier are left out.", "These are the figures of the magnetic order that is given, and can change much with that order.", "The remaining notes are on the crystal's structure and ground state.", "r²SCAN puts the magnetic metals Cr, Fe and Co too low in energy beside many of their compounds, so one that has been made can seem unstable, most of all where that element is among its competing phases.", "r²SCAN can give a metal moments that are too large, or that the real one lacks, and can choose the wrong order."], "values": {"plasma_frequency_eV": 2.79, "rms_fermi_velocity_1e5_m_per_s": 2.65, "resistivity_times_mean_free_path_1e-16_ohm_m2": 19.3, "lowest_plasma_frequency_eV": 2.5, "highest_plasma_frequency_eV": 2.99, "resistivity_times_mean_free_path_along_best_axis_1e-16_ohm_m2": 16.2, "resistivity_times_mean_free_path_along_worst_axis_1e-16_ohm_m2": 26.1, "spin_polarisation_of_current_percent": 73}, "structure": {"cell": {"a": 4.141, "b": 5.94, "c": 12.487}, "sites": [["Ti", "2a", 0, 0, 0], ["Ti", "4i", 0, 0, 0.3454], ["Ti", "4j", 0.5, 0, 0.1703], ["Co", "4h", 0, 0.2647, 0.5], ["Co", "8l", 0, 0.2474, 0.1687], ["Ni", "2d", 0.5, 0, 0.5]], "relaxed_in": "r²SCAN", "starting_structure": "a calculated one from the Alexandria database"}, "ground_state": {"method": "r²SCAN", "program": "dft", "energy_above_hull_meV_per_atom": 56, "magnetic_order": "ferromagnetic"}, "notes_on_the_results": {"notes": ["The plasma frequency is 2.99 eV along a, 2.85 along b and 2.50 along c, with a root mean square of 2.79.", "The resistivity times λ is 16.2 × 10⁻¹⁶ Ω m² along a, 18.1 along b and 26.1 along c, with a harmonic mean of 19.3.", "The mean plasma frequency is 2.59 eV for the majority spin and 1.03 eV for the minority spin, which add in squares. In these sums the two spins have 0.34 and 0.20 states per eV and atom, with root-mean-square velocities of 3.10 and 1.61 × 10⁵ m/s. With one relaxation time, the current's spin polarisation is 73%, in favour of the majority spin."]}, "run_times": {"this_property": ["r²SCAN single point with band energies, 6 runs (12 atoms, 560 k-points, spin-polarised): from 26 s (bands at 93 k-points) to 48 s (bands at 320 k-points) on 16 vCPUs (AMD EPYC), summing to 4.1 min.", "BoltzTraP2, band interpolation and Boltzmann transport, 3 runs (12 atoms, 15 bands): from 6 s (93 irreducible k-points) to 7 s (578 irreducible k-points) on 4 vCPUs (AMD EPYC), summing to 20 s.", "Together these used 66 vCPU-minutes."]}}